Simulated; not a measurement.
{"film": "hydrogenated amorphous carbon (a-C:H) with 36% H", "guest": "Bi", "charge": "0", "method": "Plane-wave PAW DFT in our DFT code, at Γ, in fixed periodic cells with one added atom of the guest. Many starts were proposed by a learned potential, and r²SCAN found every structure here, with a cutoff of 330 eV, coarse grids and a held total spin. Energies are single points at those structures, with a free spin and the program's search for lower electronic states, in r²SCAN, r²SCAN+rVV10 and PBEsol at 570 eV, and in HSE06 and DD-PBE0 at 510 eV. (The cutoffs are smooth, and the program's warnings quote their upper ends, 10% higher.) Another method may prefer another site, spin or path than r²SCAN's. DD-PBE0 is PBE0 with 1/ε∞ of exact exchange, here 0.27. A full shell with a wide gap was tested for a magnetic state only in r²SCAN. There is no spin–orbit coupling, and no thermal or zero-point term. A cell's highest filled and lowest empty Kohn–Sham levels are given where they lie at the guest, shifted for its images, which can put them outside the gap.", "cells": "The film is modelled by 5 periodic cells, with no surface, which were chosen from 12 for a low energy and a wide gap. Each was built from chosen groups, with no dangling bond, by Wooten, Winer and Weaire's bond switching on our own rough springs, at a chosen 1.75 g/cm³, so its chemistry is assumed, and a deposited film has more defects. The learned potential PET-MAD-S 1.6 then relaxed each, with or without a brief anneal, and kept whichever of 20 or more local disturbances lowered it, and r²SCAN+rVV10 relaxed it to zero stress. This record uses 2 of them.", "check_against_measurements": "This film and charge haven't been checked. In the method's main check, which it missed, singly charged ions' barriers in SiO₂ and As₂Se₃ were about a quarter too low. Six looser comparisons were from 56% too low to 31% too high, and four disputed or doubtful measurements were missed by factors of 2 to 9.", "known_errors": "Cells' barriers scatter by a median 21% of their mean. A missed chain leaves a barrier too high, and a missed site too low. Searched twice as hard from another seed, 11 barriers under 2.8 eV moved by a mean of 7% (37% at worst). Higher ones are usually too high: 11 moved by a mean of 12% (39% at worst), mostly downwards. The RPA, at r²SCAN's structures, differed from 113 full shells' barriers by a mean of 4%, and VASP's r²SCAN from 14 barriers by 1%. In cells four times as large, 9 barriers at charge +1 moved by a mean of 1.4%, and 3 other saddles weren't found again. Real films have rarer and deeper traps, and other defects, than a few small cells do.", "film_alone": {"atoms_in_a_cell": {"C": 96, "H": 54}, "density_g_per_cm3": 1.75, "r²SCAN_permittivity_at_Γ_as_a_median_of_three_cells": {"static": 3.82, "optical": 3.73}, "gap_at_Γ_eV": {"r²SCAN": 2.42, "r²SCAN+rVV10": 2.41, "PBEsol": 2.22, "HSE06": 3.15, "DD-PBE0": 4.03}}, "definitions": "A cell's barrier is the highest top on the lowest chain of hops found that takes the guest from its lowest site to a site at least 10 Å away, and counts from the lowest site. The search, in r²SCAN, pulled the guest from the low sites in many directions, ran elastic bands between some of them, converged the saddles that mattered, and relaxed to both sides of each. The other methods were run only at the first site and r²SCAN's one or two highest tops, so they can miss their own highest. It's that atom's own barrier, with no field and no other defect. The charge is the whole cell's, and the barrier has no correction for its images. The film's strain energy is that of its atoms as they stand, with the guest taken away, over the untouched film. Its lasting change compares the last site with the first, each emptied and relaxed. Two of the film's atoms count as bonded up to 0.33 Å over their covalent radii's sum, unless both are Si, Ge, B or P and they share two or more N, O or C neighbours. A bond is listed as broken or made only if their distance also changes by over 0.5 Å, and a metal's contacts with metals, Si or Ge aren't listed.", "this_charge's_mean_energy_over_the_stablest_at_mid-gap_eV": {"r²SCAN": 0.0, "HSE06": 0.0}, "mean_barrier_eV": {"r²SCAN": 2.55, "r²SCAN+rVV10": 2.54, "PBEsol": 2.31, "HSE06": 2.52, "DD-PBE0": 2.52}, "methods_spread_percent_of_r²SCAN's": 9, "methods_agree_on_the_cells'_order": true, "rates": {"about": "log₁₀ of the rate a second of such a move, from each method's mean barrier, with an assumed prefactor of 10¹³ a second, no field, and the film and the charge unchanged. An error of 0.2 eV is 1.5 powers of ten at 400 °C.", "100 °C": {"r²SCAN": -21.4, "r²SCAN+rVV10": -21.3, "PBEsol": -18.2, "HSE06": -21.0, "DD-PBE0": -21.0, "r²SCAN's_slowest_and_fastest_cells": [-24.0, -18.9]}, "400 °C": {"r²SCAN": -6.1, "r²SCAN+rVV10": -6.0, "PBEsol": -4.3, "HSE06": -5.9, "DD-PBE0": -5.9, "r²SCAN's_slowest_and_fastest_cells": [-7.5, -4.7]}}, "by_cell": {"cell 1": {"search": "12 paths that a learned potential proposed, 184 pulls and 4 bands met 84 sites and 43 converged saddles, in 9,440 force calls, of which the last 3,772 gained little or nothing.", "barrier_eV": {"r²SCAN": 2.74, "r²SCAN+rVV10": 2.71, "PBEsol": 2.31, "HSE06": 2.72, "DD-PBE0": 2.74}, "r²SCAN": {"lowest_site": {"film's_bonds_changed": "none", "neighbours_Å": "C 2.36, C 2.40", "guest's_Bader_charge_e": 0.37, "cell's_moment_μB": 1.0, "guest's_Hirshfeld_moment_μB": 0.71, "film's_strain_energy_eV": 0.64, "atoms_within_3.6_Å_of_the_guest_xyz": "C 1.35 1.42 1.32; C 2.26 0.59 0.56; H 1.39 0.84 -1.83; H -1.97 -1.22 1.07; H 1.14 1.09 2.34; H 0.03 -1.19 2.60; H 2.04 -1.19 1.73; H -1.70 -2.34 -0.81; H -0.27 -2.13 -2.17; H -2.07 1.86 -1.27; H 0.12 -0.67 -3.03; C 2.84 -0.67 1.20; C 2.32 1.42 -1.91; C 3.03 1.30 -0.55; C 1.23 2.93 1.16; H -0.83 2.81 1.77; C -0.83 3.31 -0.32; H -2.56 2.25 0.37; H -2.99 0.70 1.56; H 3.15 -1.35 0.40; C -2.21 2.69 -0.56; C -0.39 -1.63 -3.13; H 0.39 1.72 -3.10; C -0.24 3.40 1.07; C -3.04 -1.44 1.26"}, "highest_top": {"distance_from_the_lowest_site_Å": 5.3, "film's_bonds_changed_since_then": "none", "neighbours_Å": "C 2.31, H 2.38, C 2.71", "guest's_Bader_charge_e": 0.51, "cell's_moment_μB": 1.0, "guest's_Hirshfeld_moment_μB": 0.33, "film's_strain_energy_eV": 1.61, "atoms_within_3.6_Å_of_the_guest_xyz": "C 2.18 0.71 0.30; H -0.47 -0.72 2.22; H -1.79 0.93 1.30; H 0.32 2.21 1.22; H 0.99 -2.04 1.19; C 2.54 -0.56 -0.30; C 1.03 -1.75 -1.80; H -1.93 1.02 -1.62; H 2.34 1.63 -0.26; C 0.05 -1.23 -2.59; H 0.82 -2.62 -1.20; H -2.82 -0.90 -0.85; H -0.76 3.03 0.09; C -1.37 1.71 -2.24; H 2.87 -1.27 0.45; C 2.43 -1.23 -1.69; C 2.55 0.88 1.79; C -0.02 -1.37 2.96; C 0.34 0.03 -3.25; C -0.24 1.24 -3.02; C -1.97 1.68 2.08; C 1.10 -2.16 2.27; C 0.46 2.41 2.28"}, "hops": [{"top_eV": 1.05, "neighbours_at_the_top_Å": "none (the nearest is H at 2.40)", "next_site_eV": 0.18, "neighbours_there_Å": "C 2.32, C 2.39", "guest_moves_Å": 3.3, "film's_largest_move_Å": 0.5}, {"top_eV": 1.24, "neighbours_at_the_top_Å": "C 2.62", "next_site_eV": 1.05, "neighbours_there_Å": "C 2.29, C 2.48", "guest_moves_Å": 1.7, "film's_largest_move_Å": 1.2}, {"top_eV": 1.65, "neighbours_at_the_top_Å": "H 2.38, C 2.62", "next_site_eV": 0.99, "neighbours_there_Å": "C 2.30, C 2.32", "guest_moves_Å": 3.2, "film's_largest_move_Å": 1.4, "lesser_sites_passed": 1}, {"top_eV": 2.74, "neighbours_at_the_top_Å": "C 2.31, H 2.38, C 2.71", "next_site_eV": 1.41, "neighbours_there_Å": "C 2.30, C 2.33, H 2.35, C 2.39", "guest_moves_Å": 4.1, "film's_largest_move_Å": 3.1, "lesser_sites_passed": 1}, {"top_eV": 1.98, "neighbours_at_the_top_Å": "H 2.26, C 2.33", "next_site_eV": 0.56, "neighbours_there_Å": "C 2.37, C 2.40", "guest_moves_Å": 3.9, "film's_largest_move_Å": 1.6}], "film's_bonds_changed_at_the_end": "none", "lasting_change_in_the_film_eV": 0.51}}, "cell 2": {"search": "143 pulls and 9 bands met 47 sites and 8 converged saddles, in 5,016 force calls, of which the last 4,051 gained little or nothing.", "barrier_eV": {"r²SCAN": 2.36, "r²SCAN+rVV10": 2.37, "PBEsol": 2.32, "HSE06": 2.32, "DD-PBE0": 2.3}, "r²SCAN": {"lowest_site": {"film's_bonds_changed": "none", "neighbours_Å": "C 2.31, C 2.42, C 2.59", "guest's_Bader_charge_e": 0.48, "cell's_moment_μB": 1.0, "guest's_Hirshfeld_moment_μB": 0.28, "film's_strain_energy_eV": 0.96, "atoms_within_3.6_Å_of_the_guest_xyz": "C -2.01 -0.98 -0.60; C -2.26 -0.42 0.74; H 0.78 -1.56 1.91; C -1.49 -1.02 1.85; H -1.90 -2.05 -0.64; H 1.10 -0.78 -2.65; C -1.98 0.94 -2.24; C -1.26 -0.13 2.89; H 1.74 1.46 -2.20; C -2.50 -0.41 -1.91; H 3.00 -1.06 -0.07; H -0.36 3.11 0.71; H -1.03 1.94 2.38; C -3.18 0.63 1.16; H -0.34 -1.81 -2.91; H 3.45 0.68 0.20; H 0.37 -3.47 0.76; C -1.10 1.20 -3.21"}, "highest_top": {"distance_from_the_lowest_site_Å": 5.9, "film's_bonds_changed_since_then": "none", "neighbours_Å": "H 2.03, H 2.05, H 2.17, H 2.38", "guest's_Bader_charge_e": 0.11, "cell's_moment_μB": 1.0, "guest's_Hirshfeld_moment_μB": 0.58, "highest_filled_level": {"over_the_film's_valence_edge_eV": 0.76, "share_on_the_guest": 0.47}, "film's_strain_energy_eV": 0.47, "atoms_within_3.6_Å_of_the_guest_xyz": "H 0.28 1.59 -1.23; H -0.34 -1.89 0.73; H 1.83 -0.86 0.78; H -1.82 1.20 -0.97; H -2.27 -0.37 0.95; H 2.15 1.21 -0.58; H 0.58 2.44 1.29; C 0.10 -2.70 1.32; C 0.29 2.65 -1.52; C 2.39 -1.80 0.69; H -0.74 0.67 -3.02; C -1.99 2.26 -1.19; C -3.13 -1.01 0.67; H 2.87 -1.78 -0.28; H -0.02 -2.46 2.37; C 1.50 -3.01 0.85; C 2.61 2.16 -0.90; C -3.31 -0.92 -0.84; C 0.94 3.33 0.77; H -1.75 2.95 0.90; C 0.00 3.57 -0.38"}, "hops": [{"top_eV": 0.72, "top_is": "the highest point of a pull or a band, as no saddle converged", "neighbours_at_the_top_Å": "C 2.81", "next_site_eV": 0.22, "neighbours_there_Å": "C 2.27, C 2.40", "guest_moves_Å": 1.8, "film's_largest_move_Å": 1.0}, {"top_eV": 2.36, "neighbours_at_the_top_Å": "H 2.03, H 2.05, H 2.17, H 2.38", "next_site_eV": 0.18, "neighbours_there_Å": "none (the nearest is H at 2.73)", "guest_moves_Å": 7.0, "film's_largest_move_Å": 1.2, "lesser_sites_passed": 1}, {"top_eV": 0.47, "neighbours_at_the_top_Å": "C 2.59", "next_site_eV": 0.46, "neighbours_there_Å": "H 2.21, C 2.49, C 2.56", "guest_moves_Å": 3.1, "film's_largest_move_Å": 0.3}, {"top_eV": 0.62, "neighbours_at_the_top_Å": "none (the nearest is H at 2.48)", "next_site_eV": 0.0, "neighbours_there_Å": "C 2.31, C 2.42, C 2.59", "guest_moves_Å": 1.2, "film's_largest_move_Å": 0.9}], "film's_bonds_changed_at_the_end": "none", "lasting_change_in_the_film_eV": 0.0}}}, "doubts": ["Some of these results are doubtful; see the notes after them."], "notes_on_the_results": {"doubts": ["At the lowest site in cell 2, in r²SCAN, r²SCAN+rVV10, PBEsol, HSE06 and DD-PBE0, much of the spin lies in the film, away from the guest."]}, "run_times": ["further relaxations at one charge, in r²SCAN at the searches' cutoff, in our DFT code, 2 runs (151 atoms): 113 to 148 s each on one H100.", "a stretch of the search for hops, in r²SCAN at the searches' cutoff, in our DFT code, 3 runs (151 atoms): 633 to 1,288 s each on one H100.", "searches for saddles and their ends with a learned potential, and not DFT, 2 runs (151 atoms): 298 to 344 s each on one shared H100.", "saddles from proposed paths, in r²SCAN at the searches' cutoff, in our DFT code (151 atoms): 434 s on one H100.", "single points in r²SCAN, with the search for lower states, in our DFT code, 7 runs (150 to 151 atoms): 93 to 682 s each on 8 vCPUs (AMD EPYC 9755).", "single points in r²SCAN, then r²SCAN+rVV10, then PBEsol, with the search for lower states, in our DFT code, 4 runs (151 atoms): 182 to 465 s each on 8 vCPUs (AMD EPYC 9755).", "single points in HSE06, then DD-PBE0, with the search for lower states, in our DFT code, 4 runs (151 atoms): 25 to 74 s each on one H100.", "relaxations of the film with the guest taken out, in r²SCAN at the searches' cutoff, in our DFT code, 2 runs (150 atoms): 163 to 186 s each on 4 vCPUs (AMD EPYC 9755)."]}